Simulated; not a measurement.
{"formula": "Fe", "space_group": "Cmcm", "property": "electric field gradients and quadrupole couplings", "method": {"name": "r²SCAN", "program": "dft", "known_error": "In our tests on 74 crystals, none a known magnet or with a U, 83 quadrupole couplings lay typically 10% from the measured ones, but small ones can be far off, and in four salts with nearly degenerate d orbitals Fe's Mössbauer splittings were mostly 1.6 to 3 times too large."}, "notes": ["The gradients are for atoms at rest. Vzz is the tensor's principal value of largest size.", "The gradients are those of the magnetic state, whose order, uneven filling of the orbitals or slight distortion can give a site a gradient or an asymmetry that the structure's symmetry forbids. Where it makes a site's atoms differ, the largest is given.", "The remaining notes are on the crystal's structure and ground state.", "r²SCAN can give a metal moments that are too large, or that the real one lacks, and can choose the wrong order."], "caution": "The crystal's structure or ground state is in some doubt; see the notes after the results.", "values": {"sites": {"Fe": {"Vzz_1e21_V_per_m2": -0.97, "asymmetry": 0.3, "Vzz_axis": "along a (towards a neighbouring Fe)"}}}, "structure": {"cell": {"a": 2.414, "b": 4.714, "c": 4.271}, "sites": [["Fe", "4c", 0, 0.1359, 0.25]], "relaxed_in": "r²SCAN", "starting_structure": "a calculated one from the Materials Project"}, "ground_state": {"method": "r²SCAN", "program": "dft", "energy_above_hull_meV_per_atom": 115, "magnetic_order": "ferromagnetic"}, "notes_on_the_results": {"notes": ["By Löwdin's projections, Fe's d orbitals hold 6.75 electrons, and dxy + dx²−y² − (dxz + dyz)/2 − dz² is −0.08, with z along the axis of Vzz. These counts move charge from anions to cations, so they compare only between sites with like neighbours, and to about 0.03 electron. A positive imbalance makes Vzz more positive, but uneven p orbitals, which aren't counted, often outweigh it.", "The remaining notes are on the crystal's structure and ground state.", "Another structure of this formula, a measured one (COD 9006587) in space group Im-3m, lies 115 meV per atom below the crystal."]}, "run_times": {"this_property": ["r²SCAN single point with electric field gradients, 2 runs (2 atoms, spin-polarised): 17 s (16,170 k-points) and 30 s (39,936 k-points) on 16 vCPUs (AMD EPYC).", "r²SCAN single point (2 atoms, 8,640 k-points, spin-polarised): 69 s on 4 vCPUs (Intel Xeon).", "Together these used 17 vCPU-minutes."]}}